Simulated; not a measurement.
{"formula": "AuBi2Sb2", "space_group": "C2/m", "property": "orbital make-up of the electronic states", "method": {"name": "r²SCAN+rVV10, with Löwdin's projections of the states", "program": "our DFT code", "known_error": "In our tests on 61 crystals, our DFT code and VASP agreed within 0.05 eV on a centre and 1 point on a share nine times in ten, but another choice of orbitals often changes a share by 10 to 60% of itself, and typically moves a centre by 0.1 eV, or by 0.3 for an early metal's d and 0.7 for a metal's p."}, "notes": ["Our DFT code projects the states on free atoms' orbitals, made orthogonal by Löwdin's method, and our own script averages over energy, so counts and shares are approximate.", "A shell's centre is the mean energy of the middle 80% of its filled states, over all its element's atoms, and its marks are the means around their 10% and 90% points. Its count includes its share of the bonds, so a formally empty shell has one too.", "Energies are from the Fermi level, and states are counted down to −12 eV, or −17 for Bi 6s, Bi 6p, Sb 5s and Sb 5p. A shell may have gaps between its marks, so its centre is a mean and needn't be a level. Weight in a distant band can pull a mark far out, and the centre too.", "Densities of states are of both spins, and are converged to about 5%, except beside narrow peaks and in dips. Those at the Fermi level are averaged over about 0.1 eV, so beside a steep edge they take in its tail.", "The rest of the states lies in shells that aren't named, such as most elements' outer s, or in no orbital, as between the atoms. Most metals' empty p shells aren't projected on, so their neighbours' counts and shares take in part of that weight.", "These states are calculated without spin–orbit coupling, which would split Au 5d, Bi 6p and Sb 5p."], "values": {"filled_shells": {"Au 5d": {"electrons_per_atom": 9.6, "centre_eV": -5.05, "lower_mark_eV": -5.9, "upper_mark_eV": -3.7}, "Bi 6s": {"electrons_per_atom": 1.9, "centre_eV": -10.89, "lower_mark_eV": -12.7, "upper_mark_eV": -5.7}, "Bi 6p": {"electrons_per_atom": 3.1, "centre_eV": -2.85, "lower_mark_eV": -7.7, "upper_mark_eV": -0.6}, "Sb 5s": {"electrons_per_atom": 1.8, "centre_eV": -9.15, "lower_mark_eV": -11.5, "upper_mark_eV": -3.3}, "Sb 5p": {"electrons_per_atom": 3.3, "centre_eV": -3.11, "lower_mark_eV": -7.2, "upper_mark_eV": -0.6}}, "states_at_the_fermi_level_per_eV_per_atom": 0.48, "mean_states_per_eV_per_atom_in_ranges_from_the_fermi_level": {"−1.5 to 0 eV": 0.54, "−0.3 to 0 eV": 0.51, "0 to 0.3 eV": 0.45, "0 to 1.5 eV": 0.46}, "shares_at_the_fermi_level_percent": {"Bi 6p": 42, "Sb 5p": 40, "Au 5d": 5, "Sb 5s": 4, "Bi 6s": 3, "the rest": 6}, "states_at_the_fermi_level_per_eV_per_atom_of_its_element": {"Au 5d": 0.11, "Bi 6s": 0.038, "Bi 6p": 0.5, "Sb 5s": 0.052, "Sb 5p": 0.48}}, "structure": {"cell": {"a": 12.975, "b": 4.28, "c": 5.213, "beta": 105.15}, "sites": [["Au", "2a", 0, 0, 0], ["Bi", "4i", 0.1903, 0, 0.7932], ["Sb", "4i", 0.4159, 0, 0.6641]], "relaxed_in": "r²SCAN+rVV10", "starting_structure": "a calculated one from the Alexandria database"}, "ground_state": {"method": "r²SCAN+rVV10", "program": "our DFT code", "energy_above_hull_meV_per_atom": 62, "magnetic_order": "none"}, "notes_on_the_results": {"notes": ["Within 1.5 eV of the Fermi level the density of states, per eV and atom and averaged over about 0.1 eV, is highest (0.60) at −1.00 eV. Within 1.5 eV of the Fermi level it is lowest (0.40) at +0.90 eV.", "The remaining notes are on the crystal's structure and ground state.", "The crystal's relaxation began in space group P-1 with 5 atoms in the primitive cell, and ended within 0.03 Å of the higher symmetry of space group C2/m."]}, "run_times": {"this_property": ["Our DFT code, r²SCAN+rVV10 single point with density of states (5 atoms, 378 k-points, 2,288-point k-mesh for the density of states): 37 s on 16 vCPUs (AMD EPYC)."]}}